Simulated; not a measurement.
{"title": "A matched pair for the selective deposition of HfO₂: Hf(NMe₂)₄, with BuPO₃H₂ as the inhibitor, on W(110) and on AlN", "precursor": "Hf(NMe₂)₄ [tetrakis(dimethylamido)hafnium]", "inhibitor": "BuPO₃H₂ [butylphosphonic acid]", "co-reactant": "H₂O [water]", "series": ["Selective deposition: Hf(NMe₂)₄ [tetrakis(dimethylamido)hafnium], after each inhibitor, on two surfaces. The first is bare W(110), and the second is AlN(0001), with NH₂ on three in four of the top Al atoms and NH₃ on the rest", "Selective deposition: Hf(NMe₂)₄ [tetrakis(dimethylamido)hafnium], after BuPO₃H₂ [butylphosphonic acid], on two surfaces. The first is bare W(110), and the second is each member in turn"], "method": "Plane-wave PAW DFT, on periodic slabs. Learned potentials quenched any glass and proposed the poses and paths, and r²SCAN+rVV10 refined the lowest, so it gives the structures, bond lengths and charges. The other functionals' energies are single points on those structures, with hybrids only where the slab has a gap. A lower pose or path may exist, and only a few sorts of first reaction were searched. On a layer those were up to three sorts at what is left of the surface, and one attack on the inhibitor.", "known_errors": "Such calculations failed our test of whether they predict a measured selectivity. A kinetic rule, which we fixed beforehand, turned their energies into a call of growth on one surface, on the other, or with no selectivity. It was right for 22 of 50 published cases (44%), where always saying “no selectivity” is right for 25. Of the 25 selective cases it got 6 and had 3 backwards, and it called 9 of the other 25 selective. Where all the functionals agreed it was right for 19 of 38. On 24 further cases it got 11, as does that same guess. This tests the slabs, the energies and that rule together, and says nothing of any one energy's accuracy. The simpler comparisons of rates that are given here weren't tested themselves, and neither they nor the methods' agreement should be read as a forecast of whether or where a film grows. Each surface is one small, ideal patch, which is taken to stay as it is. A rate is that of the most reactive site that was found, however scarce, so a face with few such sites can seem as reactive as one with many. Steps, grain boundaries, dirt, later reactions, the precursor's decomposition in the gas and the growth of nuclei are left out, so a ratio of first steps' rates isn't a film's selectivity. This method's transition states missed our check against measurements: r²SCAN+rVV10 put 18 of 19, mostly of small molecules on silicon and metals, lower against the gas than experiments do, and was off by 0.38 eV on average (76% of their mean size, or 3.7 decades in a rate at 250 °C), and rev-vdW-DF2 by 0.30 eV (59%). A second check judged r²SCAN+rVV10's mean errors by pass marks that we fixed beforehand. Its measurements are mostly of small molecules, and its desorptions mostly of weakly bound ones, near 200 K. The 55 free-energy barriers to desorption from metals were 22% off, mostly too high, which passes, but is no better than guessing one value for all (rev-vdW-DF2 was 30% off, mostly too low, and misses). Without Au and Ag r²SCAN+rVV10's error is 32%, which would miss. The 31 on bare oxides and graphite were 18% off, which passes (rev-vdW-DF2 was 29% off, and misses). The 20 prefactors of desorption were 1.5 decades off, mostly too high, which only just passes, but is no better than guessing one value for all. The 16 free-energy barriers to a first reaction on metals were 26% off, mostly too low, which misses (rev-vdW-DF2 was 26% off, mostly too low, and misses). The 14 free-energy barriers to a layer's decomposition on metals were 51% off, mostly too high, which misses, and is no better than guessing one value for all (rev-vdW-DF2 was 50% off, and misses). The worst was four times too high, in a perfect layer that left its fragments no free site, and 3 more layers gave no value. The 10 chances that a precursor reacts at a collision were 4.2 decades off, too high in 8, which misses, and is no better than guessing one value for all (rev-vdW-DF2 was 4.0 decades off, too high in 8, and misses). About half of those references are our estimates from the dose that saturates a face, whereas the calculation is for its best site. The 12 chances that H₂ or CH₄ reacts at a collision with a metal were 1.6 decades off, too high in 12, which passes (rev-vdW-DF2 was 1.0 decades off, too high in 10, and passes). The 43 full layers' densities were 27% off, which misses. On metals the outcome was right for 42 of 43 molecules that react on heating, and 18 of 27 that leave whole, which misses. Another 5 of its slowest cases hadn't ended. No rate was checked for a precursor of Mo, Ru or Hf, on a native oxide, or for any precursor on a layer.", "definitions": "Energies are electronic ones, in eV, with no zero-point term. A binding energy, a top and a reaction energy count from the surface and the molecule apart, and are negative where they lie lower. A reaction's top is its highest saddle, or what stands in for one, and its products may lie higher still. Its barrier is that top above the whole molecule's bound state, as it's given. No barrier was searched between that state and the gas or a path's start, so the desorption barrier is taken as the binding's size. A reaction's values are those of the site where its path was followed, and its product may lie lower at another. A table of the fastest reaction's rates takes each method's own fastest at each temperature. But on a layer each reaction's way in from the gas was followed too, and gives the top where it's the harder step. A layer's loss counts from the intact layer, with any co-reactant apart. It's that of one of the better-held molecules, so a weaker one may go sooner, and the last ones later. A method that has no value for it is given r²SCAN+rVV10's in the fates. Those and the uptakes are a freshly dosed layer's, before any co-reactant. A star marks what is bound to the surface, and ·H a molecule or ligand that has taken up a hydrogen.", "rates": {"about": "Rates are by transition-state theory, from each named method's energies on r²SCAN+rVV10's structures, with a value for each temperature. The spread is the range of the methods' logarithms. rev-vdW-DF2 and optB88-vdW are close kin, so their agreement shows little. Gases are ideal, with their translation, rigid rotation, symmetry number and spin. Calculated vibrations are r²SCAN+rVV10's harmonic ones, of the whole molecule and of the surface's light atoms that it engages. A small imaginary one counts as real, and any under 50 cm⁻¹ is raised to that. Estimated vibrations come from a rule of ours, which turns a gas's rigid motions into soft vibrations and is fitted to calculated ones, so their prefactors are only typical ones. On 919 calculated states, most of them outside that fit, it misses the free energy's thermal part by 12% on average (about 13-fold in a rate at 280 °C), and by far more with bulky ligands, so it's shifted to match a like calculated state where there is one. For a bulky precursor that is bonded or reacting on an insulator's layer, that shift instead comes from fits of ours to how tightly its structure is held, made on about 4,000 calculated states. With each face left out in turn, they miss those states' thermal part by 5% on average (about threefold in a rate at 250 °C). They're less sure in the most crowded states, and at a top that is no saddle. On a conductor's layer the same fits are used, and are less sure, since they were made on insulators. They're corrected there by half of their mean miss on the clean face, for that precursor or else for others. Every site is taken to cover 0.2 nm², to match the calculated one, to ignore its neighbours and to trap each molecule that strikes it while it's empty. Desorption follows from that by detailed balance. “At once” marks a constant over kT/h, about 10¹³ s⁻¹, where this theory fails and no spread is given. A reaction's rate is how fast an unreacted site is converted for good, if that were its only reaction. A product can fall back until its by-product leaves, or until a further step uses it up, which is assumed to take a second. Only the time that a site spends unreacted is counted, so a rate can exceed that step's. A reaction with no barrier, whose product lies below the bound molecule, is taken straight from the gas, with no wait as that molecule, so its rate is an upper limit. A layer's group that leaves as a molecule counts as lost only once it's in the gas. An H atom that splits off an arriving molecule on a metal is assumed not to return. The rate includes the wait for a molecule, so it can't exceed the collisions, and methods that all reach that limit may still differ on the barrier. Tunnelling, other conformers and a weakly bound molecule's free gliding are left out, so the spread isn't the whole error. These are single steps on an ideal face, and not rates of growth.", "celsius": [150, 250, 350], "pressures_Pa": {"precursor": 10, "inhibitor": 100, "co-reactant": 100}}, "surfaces": {"W(110)": {"is": "bare W(110)", "work_function_eV": {"r²SCAN+rVV10": 4.99}}, "AlN": {"is": "AlN(0001), with NH₂ on three in four of the top Al atoms and NH₃ on the rest", "note": "The slab is undoped, so the field of the crystal's spontaneous polarisation isn't screened by carriers. Its lowest empty level lies at its back, which narrows its gap and can take an adsorbate's electron.", "slab's_band_edges_from_the_vacuum_eV": {"r²SCAN+rVV10": {"highest_filled": -5.23, "lowest_empty": -2.34}, "HSE06-D3(BJ)": {"highest_filled": -5.87, "lowest_empty": -2.4}}}}, "precursor_on_the_clean_surfaces": {"W(110)": {"cell": "1.13 nm², 64 atoms before the gas, 3×3 k-points and 510 eV", "whole_molecule": {"held_by": "3 bonds between its Hf and the face's W and 3 bonds between its N and the face's W", "shortest_distances_Å": {"its Hf to the face's W": 2.97, "its N to the face's W": 2.3}, "its_most_stretched_bond": "Hf–N, by 7%", "bader_charge_of_the_bound_molecule_e": -0.37, "binding_energy_eV": {"r²SCAN+rVV10": -4.02, "rev-vdW-DF2": -3.41, "optB88-vdW": -3.36, "spread": "0.66 eV (16%)"}, "vibrations": "calculated", "desorption": {"log10_prefactor_per_second_at_250_C": 23.8, "log10_rate_constant_per_second": {"r²SCAN+rVV10": [-23.7, -14.6, -8.5], "rev-vdW-DF2": [-16.6, -8.8, -3.6], "optB88-vdW": [-15.9, -8.3, -3.2], "spread": [7.8, 6.3, 5.3]}}}, "fastest_reaction_by_r²SCAN+rVV10_at_250_C": {"equation": "Hf(NMe₂)₄ → C₈H₂₃HfN₄* + H*, by C–H scission", "sort": "scission of one of its C–H bonds", "lengths_at_its_top_Å": {"C–H, parting": 1.48}, "bader_charge_of_the_gas's_atoms_at_its_end_e": -1.24, "reaction_energy_eV": {"r²SCAN+rVV10": -4.89, "rev-vdW-DF2": -4.13, "optB88-vdW": -3.96, "spread": "0.93 eV (19%)"}, "vibrations": "calculated", "log10_prefactor_per_second_at_250_C": 13.2}, "other_reactions": [{"equation": "Hf(NMe₂)₄ → Hf(NMe₂)₃* + NMe₂*", "doubts": ["Some of these results are doubtful; see the notes after them."], "r²SCAN+rVV10": {"reaction_energy_eV": -4.24}, "notes_on_the_results": {"doubts": ["At 250 °C its product mostly falls back.", "One of its bonds parts where no saddle was located, so its saddle is that of another stage."]}}]}, "AlN": {"cell": "1.00 nm², 144 atoms before the gas, 1×1 k-points and 510 eV", "whole_molecule": {"held_by": "no bond or hydrogen bond, going by distances", "shortest_distances_Å": {"its H to the face's H": 2.07}, "bader_charge_of_the_bound_molecule_e": 0.0, "binding_energy_eV": {"r²SCAN+rVV10": -0.78, "rev-vdW-DF2": -0.64, "optB88-vdW": -0.98, "HSE06-D3(BJ)": -0.8, "ωB97M-V": -0.89, "spread": "0.34 eV (44%)"}, "vibrations": "calculated", "desorption": {"log10_rate_constant_per_second": {"r²SCAN+rVV10": [11.8, "at once", "at once"], "rev-vdW-DF2": ["at once", "at once", "at once"], "optB88-vdW": [9.5, 11.5, 12.8], "HSE06-D3(BJ)": [11.6, "at once", "at once"], "ωB97M-V": [10.6, 12.4, "at once"]}}}, "fastest_reaction_by_r²SCAN+rVV10_at_250_C": {"equation": "N–H* + Hf(NMe₂)₄ → N–Hf(NMe₂)₃* + HNMe₂", "doubts": ["Some of these results are doubtful; see the notes after them."], "sort": "exchange of its NMe₂ with the face's N–H", "lengths_at_its_top_Å": {"N–H, parting": 1.39, "H–N, forming": 1.22, "Hf–N, forming": 2.54}, "reaction_energy_with_the_by_product_in_the_gas_eV": {"r²SCAN+rVV10": -1.3, "rev-vdW-DF2": -0.94, "optB88-vdW": -1.22, "HSE06-D3(BJ)": -1.4, "ωB97M-V": -1.63, "spread": "0.69 eV (53%)"}, "desorption_barrier_of_the_by_product_eV": "The products lie under 0.1 eV higher apart than where the path ended, which may be a strained state.", "vibrations": "calculated", "log10_prefactor_per_second_at_250_C": 11.1, "notes_on_the_results": {"doubts": ["A neighbouring proton served, and at the path's end its group hasn't got the reacting group's own in return.", "On its path the molecule comes near its periodic image, so the values include that contact."]}}}}, "inhibitor_on_the_clean_surfaces": {"W(110)": {"cell": "1.13 nm², 64 atoms before the gas, 3×3 k-points and 540 eV", "whole_molecule": {"held_by": "1 bond between its O and the face's W", "shortest_distances_Å": {"its O to the face's W": 2.05}, "its_most_stretched_bond": "O–H, by 4%", "bader_charge_of_the_bound_molecule_e": -0.1, "binding_energy_eV": {"r²SCAN+rVV10": -2.02, "rev-vdW-DF2": -1.74, "optB88-vdW": -1.84, "spread": "0.28 eV (14%)"}, "vibrations": "calculated", "desorption": {"log10_prefactor_per_second_at_250_C": 19.5, "log10_rate_constant_per_second": {"r²SCAN+rVV10": [-4.1, 0.4, 3.4], "rev-vdW-DF2": [-0.9, 3.0, 5.6], "optB88-vdW": [-2.0, 2.1, 4.9], "spread": [3.2, 2.6, 2.2]}}}, "fastest_reaction_by_r²SCAN+rVV10_at_250_C": {"equation": "BuPO₃H₂ → O₂P(OH)Bu* + H*, by O–H scission", "doubts": ["Some of these results are doubtful; see the notes after them."], "sort": "scission of its O–H bond", "lengths_at_its_top_Å": {"O–H, parting": 1.14}, "bader_charge_of_the_gas's_atoms_at_its_end_e": -1.26, "reaction_energy_eV": {"r²SCAN+rVV10": -3.89, "rev-vdW-DF2": -3.4, "optB88-vdW": -3.48, "spread": "0.49 eV (13%)"}, "vibrations": "calculated", "notes_on_the_results": {"doubts": ["Its reaction energy is that of a lower form of the product, to which no way was calculated."]}}, "other_reactions": [{"equation": "BuPO₃H₂ → C₄H₁₀O₃P* + H*, by C–H scission", "doubts": ["Some of these results are doubtful; see the notes after them."], "r²SCAN+rVV10": {"reaction_energy_eV": -2.58}, "notes_on_the_results": {"doubts": ["Its reaction energy is that of a lower form of the product, to which no way was calculated."]}}]}, "AlN": {"cell": "1.00 nm², 144 atoms before the gas, 1×1 k-points and 540 eV", "whole_molecule": {"held_by": "2 hydrogen bonds between its H and the face's N and 2 hydrogen bonds between its O and the face's H", "shortest_distances_Å": {"its H to the face's N": 1.69, "its O to the face's H": 1.86}, "its_most_stretched_bond": "O–H, by 6%", "bader_charge_of_the_bound_molecule_e": -0.12, "binding_energy_eV": {"r²SCAN+rVV10": -1.08, "rev-vdW-DF2": -0.94, "optB88-vdW": -1.06, "HSE06-D3(BJ)": -1.07, "ωB97M-V": -1.01, "spread": "0.14 eV (13%)"}, "vibrations": "calculated", "desorption": {"log10_prefactor_per_second_at_250_C": 20.0, "log10_rate_constant_per_second": {"r²SCAN+rVV10": [8.0, 10.3, 11.8], "rev-vdW-DF2": [9.6, 11.6, 12.9], "optB88-vdW": [8.2, 10.5, 12.0], "HSE06-D3(BJ)": [8.1, 10.4, 11.9], "ωB97M-V": [8.7, 10.9, 12.4], "spread": [1.6, 1.3, 1.1]}}}, "fastest_reaction_by_r²SCAN+rVV10_at_250_C": {"equation": "BuPO₃H₂ → PC₄H₁₀O₃* + H*", "doubts": ["Some of these results are doubtful; see the notes after them."], "sort": "a reaction in which its O–H bond parts", "bader_charge_of_the_gas's_atoms_at_its_end_e": -0.33, "reaction_energy_eV": {"r²SCAN+rVV10": -1.56, "rev-vdW-DF2": -1.42, "optB88-vdW": -1.62, "HSE06-D3(BJ)": -1.59, "ωB97M-V": -1.51, "spread": "0.20 eV (13%)"}, "vibrations": "calculated", "notes_on_the_results": {"doubts": ["No barrier was found on the path to its product. By r²SCAN+rVV10 at 250 °C its product mostly falls back, so its rate rests on the assumed further step, and would be higher if that is quicker.", "On its path the molecule comes near its periodic image, so the values include that contact."]}}, "other_reactions": [{"equation": "NH₂* + BuPO₃H₂ → O₂P(OH)Bu* + NH₃", "doubts": ["Some of these results are doubtful; see the notes after them."], "r²SCAN+rVV10": {"reaction_energy_with_the_by_product_in_the_gas_eV": -1.16}, "notes_on_the_results": {"doubts": ["Its saddle is that of one stage of the reaction, and wasn't joined to the reactants and the product, so a higher one may lie on the way."]}}]}}, "inhibitor_layers": {"W(110)": {"form": "a layer of PC₄H₁₀O₃ from BuPO₃H₂, held by O–W bonds (BuPO₃H₂ → PC₄H₁₀O₃* + ½ H₂)", "doubts": ["Some of these results are doubtful; see the notes after them."], "molecules_in_the_cell": 8, "molecules_per_nm2": 5.4, "height_Å": 8.8, "bonds_to_the_face": {"O–W": {"for_each_molecule": 2.2, "mean_Å": 2.17}}, "share_of_the_face_hidden_from_above": 1.0, "widest_opening_from_above_Å": 0.1, "widest_opening_with_one_missing_Å": 0.1, "energy_of_adding_the_first_eV": {"r²SCAN+rVV10": -2.98, "rev-vdW-DF2": -2.68, "optB88-vdW": -2.82, "spread": "0.30 eV (10%)"}, "loss_by_heat": {"equation": "PC₄H₁₁O₃* → PC₄H₁₀O₂* + HO*", "doubts": ["An acid's layer on a metal may also decompose by C–H scission, which wasn't searched, and so may go far sooner than this.", "Some of these results are doubtful; see the notes after them."], "vibrations": "estimated", "log10_rate_of_crossing_its_top_per_molecule_per_second": {"rev-vdW-DF2": [6.7, 8.0, 8.9], "optB88-vdW": [5.6, 7.1, 8.1]}, "notes_on_the_results": {"doubts": ["By r²SCAN+rVV10 at 250 °C its product mostly falls back, so its rate of crossing is an upper limit on its decomposing by this path.", "Its top has no imaginary vibration among the atoms that were moved, so it's very flat, or needs more of the face to move.", "In PC₄H₁₁O₃* → PC₄H₁₀O₂* + HO* nothing was followed to the gas. Its products lie where the path ended, which may be far above their lowest places. So the molecule may decompose nearly as fast as it crosses that top."]}}, "loss_by_H₂O": {"equation": "C₄H₁₀O₃P* + H₂O → BuPO₃H₂ + OH*", "doubts": ["Some of these results are doubtful; see the notes after them."], "note": "In r²SCAN+rVV10 its top is crossed far faster than this, and the rate is set by the escape of what leaves.", "vibrations": "calculated", "log10_rate_per_molecule_per_second": {"r²SCAN+rVV10": [-13.1, -8.5, -5.4], "rev-vdW-DF2": [-8.8, -5.9, -4.6], "optB88-vdW": [-11.6, -7.3, -4.7], "spread": [4.3, 2.6, 0.8]}, "notes_on_the_results": {"doubts": ["Bonds other than its own changed too, and the energies include that.", "The layer is crowded, in that its weakest molecule gains 0.5 eV less than a lone one in r²SCAN+rVV10. Any one molecule's loss can relieve that, so a fast loss may only thin the layer.", "At the end of the path of C₄H₁₀O₃P* + H₂O → BuPO₃H₂ + OH*, what should leave has given a proton back to the co-reactant. So that state isn't the equation's products, and no energy is given for those on the surface."]}}, "notes_on_the_results": {"doubts": ["The program warned of the cell with 8 molecules (density in vacuum).", "The program warned of the cell with 9 molecules (density in vacuum)."]}}, "AlN": {"form": "a layer of PC₄H₁₀O₃ and H from BuPO₃H₂ (BuPO₃H₂ → PC₄H₁₀O₃* + H*)", "molecules_in_the_cell": 4, "molecules_per_nm2": 4.0, "height_Å": 8.2, "hydrogen_bonds": {"the face's N–H to its O": {"for_each_molecule": 2.8, "mean_Å": 1.83}}, "share_of_the_face_hidden_from_above": 0.98, "widest_opening_from_above_Å": 0.9, "widest_opening_with_one_missing_Å": 3.4, "face's_protons_left_in_the_cell": {"N–H": 30}, "energy_of_adding_the_first_eV": {"r²SCAN+rVV10": -1.61, "rev-vdW-DF2": -1.46, "optB88-vdW": -1.66, "HSE06-D3(BJ)": -1.65, "ωB97M-V": -1.53, "spread": "0.20 eV (12%)"}, "notes_on_the_results": {"doubts": ["By r²SCAN+rVV10 this form wouldn't be taken up in 100 s at 100 Pa and then stay for a second, between 100 and 300 °C, so the layer may not form."]}}}, "precursor_on_a_full_layer": {"W(110)": {"note": "These take the layer as given, though r²SCAN+rVV10 doesn't show it to stay at 150 or 250 or 350 °C.", "cell": "1.48 nm², with 228 atoms in the slab and its layer, 2×2 k-points and a cutoff of 540 eV", "whole_molecule": {"held_by": "no bond or hydrogen bond, going by distances", "shortest_distances_Å": {"its Hf to an inhibitor's H": 3.14}, "height_of_its_Hf_above_the_undisturbed_layer's_highest_heavy_atom_Å": 3.0, "bader_charge_of_the_bound_molecule_e": 0.02, "binding_energy_eV": {"r²SCAN+rVV10": -0.69, "rev-vdW-DF2": -0.64, "optB88-vdW": -0.97, "spread": "0.33 eV (48%)"}, "vibrations": "estimated", "desorption": {"log10_rate_constant_per_second": {"r²SCAN+rVV10": [12.2, "at once", "at once"], "rev-vdW-DF2": [12.8, "at once", "at once"], "optB88-vdW": [8.8, 10.8, 12.1], "spread": [4.0, null, null]}}}}, "AlN": "It wasn't calculated, since this layer isn't shown to stay at any of these temperatures, by any of the methods."}, "precursor_on_a_layer_with_one_molecule_missing": {"AlN": "It wasn't calculated, since this layer isn't shown to stay at any of these temperatures, by any of the methods."}, "comparison": {"about": "These are calculated steps on ideal slabs, and no forecast of whether or where a film grows, even where the methods agree. A rule that we built on such steps called 22 of 50 published cases of selective deposition rightly (44%), where always saying “no selectivity” gets 25. What follows comes from the same states as the rates above. The precursor's uptake is how often an empty site gains it for at least a second. Where the bound molecule stays that long, every collision is assumed to count, less any that a calculated saddle before that state turns back. Otherwise it's the collisions times the chance of its likeliest reaction that leaves its central atom there. It has a range where a product can fall back or carry that atom off, or where the whole molecule, if it ignored its neighbours, would fill most sites but leaves within a second, as the further step that uses that state up takes a second or no time. Where r²SCAN+rVV10 has a by-product leave within that second, its calculated exit is the further step, and gives no range. By our own criterion the inhibitor stays where a lone molecule takes the layer's form within 100 s at 100 Pa, and then can't return to the gas within a second. A form that loses an H to a metal, or an acidic one to a bare metallic nitride's N or a metal's adsorbed O (whose hop to the metal is assumed), stays instead unless it's over 0.2 eV uphill in free energy, with that H adsorbed or gone as H₂ at 0.1 Pa, and always where we lack the H's energy. The layer is then taken to be complete, unless heat removes one of its molecules, or takes one over the top of a scission on a metal (other than a β hydrogen's), within a second, which may only thin it, and the precursor then has no rate. Nor has it where a form that wouldn't last crosses such a top, or loses one of two fragments other than H, sooner than it returns to the gas. Otherwise, where no form stays the surface is taken to be clean, though a few molecules may still break there, and where only another form does, whose layer wasn't calculated, the precursor has no rate. A layer is full by our own cut-off on what a further molecule gains, and a missing molecule's site is as it was before the inhibitor came. Further bonds, cross-links and reactions of a molecule's leftover ligands are left out, and only a few sorts of loss were searched. A form that has given off a by-product is assumed not to return, though on a hydroxylated oxide it might, by taking a neighbouring OH's proton.", "the_inhibitor's_fate": {"W(110)": {"note": "These leave out a possible way of decomposing, which wasn't searched.", "r²SCAN+rVV10": ["thins or decomposes", "thins or decomposes", "thins or decomposes"], "rev-vdW-DF2": ["thins or decomposes", "thins or decomposes", "thins or decomposes"], "optB88-vdW": ["thins or decomposes", "thins or decomposes", "thins or decomposes"]}, "AlN": {"r²SCAN+rVV10": ["doesn't stay", "doesn't stay", "doesn't stay"], "rev-vdW-DF2": ["doesn't stay", "doesn't stay", "doesn't stay"], "optB88-vdW": ["doesn't stay", "doesn't stay", "doesn't stay"], "HSE06-D3(BJ)": ["doesn't stay", "doesn't stay", "doesn't stay"], "ωB97M-V": ["doesn't stay", "doesn't stay", "doesn't stay"]}}, "log10_of_the_precursor's_uptake_on_W(110)_over_that_on_AlN": {"without the inhibitor": {"r²SCAN+rVV10": [8.2, 8.2, 8.2], "rev-vdW-DF2": [11.4, 10.8, 10.4], "optB88-vdW": [7.1, 7.3, 7.4], "spread": [4.3, 3.5, 3.0]}}, "at_250_C": {"without the inhibitor": "By r²SCAN+rVV10, on W(110) the precursor binds by 4.0 eV and stays, and is assumed to be taken up at every collision, which is an upper limit, as any barrier on its way in is left out. On AlN the precursor is taken up by reacting (N–H* + Hf(NMe₂)₄ → N–Hf(NMe₂)₃* + HNMe₂), at about 10^-4 s⁻¹. Its calculated uptake is at least tenfold faster on W(110) by all 3 methods."}}, "run_times": {"about": "Measured hours of all the calculations that this pair draws on, most of which other records share. A card is a GPU.", "programs": ["dft", "dft", "PET-MAD-S 1.6.0", "dft-python", "simple-dftd3 1.7"], "r²SCAN+rVV10": {"core_hours": 1738.7}, "rev-vdW-DF2": {"core_hours": 218.94}, "optB88-vdW": {"core_hours": 238.54}, "HSE06-D3(BJ)": {"core_hours": 0.08, "card_hours": 0.08}, "ωB97M-V": {"core_hours": 0.18, "card_hours": 0.14}, "searches, and other runs": {"core_hours": 919.42, "card_hours": 0.21}}}